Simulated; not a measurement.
{"formula": "Ba2RhF8", "space_group": "C2/m", "property": "a calculation that gave no result", "of": {"calculation": "the dielectric response"}, "method": {"name": "the dielectric response, for the crystal as relaxed in r²SCAN", "program": "dft"}, "notes": ["Perturbation theory here doesn't take r²SCAN with spin. So this calculation moves atoms for the vibrations and the Born charges, and takes the electronic permittivity from HSE06, or failing that from PBEsol. It also repeats the whole in PBEsol, for comparison.", "The remaining notes are on the crystal's structure and ground state.", "r²SCAN can choose the wrong magnetic order, or give one to a crystal that really has none."], "caution": "The crystal's structure or ground state is in some doubt; see the notes after the results.", "structure": {"cell": {"a": 10.653, "b": 7.985, "c": 4.927, "beta": 109.97}, "sites": [["Ba", "4i", 0.3349, 0, 0.639], ["Rh", "2a", 0, 0, 0], ["F", "4i", 0.1084, 0, 0.7682], ["F", "4i", 0.4103, 0, 0.1931], ["F", "8j", 0.1172, 0.1687, 0.2414]], "relaxed_in": "r²SCAN", "starting_structure": "a calculated one from the Alexandria database"}, "ground_state": {"method": "r²SCAN", "program": "dft", "energy_above_hull_meV_per_atom": 52, "magnetic_order": "antiferromagnetic"}, "notes_on_the_results": {"notes": ["The electrons, or their response, did not reach self-consistency.", "The remaining notes are on the crystal's structure and ground state.", "Without a U, the gap in r²SCAN of a compound with moments on an open d shell can be several times too narrow.", "The ground state leaves out spin–orbit coupling, which is strong on Rh, and can change or remove the moments, and with them the order and any gap."]}, "run_times": {"this_calculation": ["r²SCAN finite-difference Γ-point phonons with their ground state, with its SCF unconverged, 2 runs (22 atoms, 120 k-points, spin-polarised): 11 to 21 min each on 16 vCPUs (AMD EPYC)."]}}